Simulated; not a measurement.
{"formula": "AgGaTeS", "space_group": "I2_12_12_1", "property": "point defect", "of": {"defect": "S vacancy"}, "method": {"name": "r²SCAN+rVV10 supercell at one k-point, searched from several starting structures in PBEsol, corrected for its size, and set against HSE06's band edges", "program": "VASP 6.6.1, with our DFT code for the band edges and the permittivity, and pydefect 0.10.1 for the correction", "known_error": "Seven anion vacancies' levels were 0.6 eV from measured ones on average; formation energies were 0.5 eV off for Schottky and Frenkel pairs, nearly all in halides, and a like calculation of neutral oxygen vacancies was 0.8 eV off."}, "notes": ["Charges from +2 to −2 were calculated, in a supercell of 48 atoms whose images lie 11.3 Å apart. There, at one mean-value k-point, away from Γ, VASP relaxed eleven defect structures with PBEsol, and then, with r²SCAN+rVV10, the best at each charge that the defect held. A relaxation stops, often at its first step in the second functional, once it is predicted to gain under 4 meV more in the first or 8 meV in the second, and that gain is counted. One that runs out of steps may have up to 50 meV left. The size correction (after Kumagai and Oba) uses a static permittivity taken as 10.8 to 11.0 by axis. In our DFT code's perturbation theory with r²SCAN a polar vibration is too near zero in frequency to fix the permittivity, and that vibration is taken as real and very soft.", "Only the nearest neighbours are listed, so longer bonds may be left out.", "The remaining notes are on the crystal's structure and ground state.", "r²SCAN+rVV10 puts Cu's and Ag's filled d levels too high, so such a compound's gap is typically 0.6 to 1.1 eV too narrow, and can close."], "caution": "Some of these results are doubtful; see the notes after them.", "structure": {"cell": {"a": 5.803, "b": 6.272, "c": 11.094}, "sites": [["Ag", "4c", 0, 0.25, 0.0898], ["Ga", "4c", 0, 0.25, 0.6168], ["Te", "4a", 0.2521, 0, 0.25], ["S", "4b", 0.25, 0.5513, 0]], "relaxed_in": "r²SCAN+rVV10", "starting_structure": "a calculated one from the Open Quantum Materials Database"}, "values": {"stable_charges": null, "transition_levels": null, "formation_energy_with_fermi_level_at_valence_band_top_eV": null, "formation_energy_with_fermi_level_in_mid_gap_eV": null}, "ground_state": {"method": "r²SCAN+rVV10", "program": "our DFT code", "energy_above_hull_meV_per_atom": 34, "magnetic_order": "none"}, "notes_on_the_results": {"notes": ["The band edges are HSE06's, by our DFT code, 1.6 eV apart. Aligned by the mean electrostatic potential, HSE06's valence-band top lies 0.34 eV below r²SCAN+rVV10's, and its conduction-band bottom 0.22 eV above r²SCAN+rVV10's, whose gap is 1.03 eV with the supercell's settings. These values leave out spin–orbit coupling, which narrows the ground state's gap by 0.03 eV. Unless it is said below, a deep level stays put while those edges move, so its depth changes by that edge's shift.", "The defect's levels aren't settled, since at a charge of −1 and −2 the whole cell rearranged. Started from the same rearrangement, the perfect supercell gains nothing that matters in PBEsol, so the rearrangement is the defect's own, and reaches too far for this cell.", "The study goes on without counting those runs of the defect, so none of the numbers below is settled. That leaves no calculated state at a charge of −1 and −2, though one there may be stable. It may lie far lower, so any formation energy below may be far too high, and any charge beyond those that were calculated is a guess. As the Fermi level rises through the gap, the defect's charge goes from +2 to 0. (+2/0) lies 0.31 eV above the valence-band top and 1.28 eV below the conduction-band bottom. It takes more than one electron at once (negative U), and there the charge +1 lies 0.72 eV higher with its electron self-trapped (and its self-interaction taken out).", "At a charge of +2, its 2 nearest Ga (at first 2.31 Å away) move about 0.8 Å outwards, and its 2 nearest Ag (at first 2.58 Å away) move about 0.9 Å outwards. At a charge of 0, one Ag atom nearby moves 1.5 Å towards the site, and then has 2 Ga at 2.62 Å, 1 Ag at 2.90 Å and 2 Te at 2.95 to 3.06 Å.", "Formation energy, not settled: 1.55 eV with the Fermi level in mid-gap (0.92 eV at the valence-band top and 1.55 eV at the conduction-band bottom), under the conditions of growth that favour the defect most, with a chemical potential, counted from the element at 0 K, of −0.89 eV for S, in equilibrium with elemental Ag, solid AgGaS₂ from the Materials Project, solid AgGaTe₂ from the Materials Project and solid Ga₂TeS₂ from the Materials Project. Under the conditions that favour it least, it costs 0.25 eV more. These energies put the crystal 34 meV per atom above its competing phases of other formulas, so it is taken as level with them, which narrows the chemical potentials' range or fixes them.", "At a charge of −1 and −2 at least one starting structure didn't settle, or rearranged the whole cell, and is left out.", "These further numbers aren't settled. States at a charge of −1 and −2 aren't counted, since the whole cell rearranged. If they are counted, then by r²SCAN+rVV10's own states, at +2, +1, 0, −1 and −2, without the trapped one, (0/−1) lies 0.41 eV below the conduction-band bottom, and (−1/−2) lies 0.18 eV below the conduction-band bottom. The distortion that traps the electron costs 0.78 eV, so that its light would peak at 0.25 eV."]}, "run_times": {"this_property": ["Our DFT code, r²SCAN single point, 2 runs (8 atoms): 11 s (48 k-points) and 23 s (200 k-points) on 4 vCPUs (AMD EPYC).", "Our DFT code, r²SCAN single point with band energies, 3 runs (8 atoms, 48 k-points): from 9 s (bands at 15 k-points) to 18 s (bands at 76 k-points) on 4 vCPUs (AMD EPYC), summing to 36 s.", "Our DFT code, HSE06 single point with band energies (8 atoms, 75 k-points, bands at 3 k-points): 81 s on 16 vCPUs (AMD EPYC).", "Our DFT code, r²SCAN single point with band energies (8 atoms, 5×5×5 k-mesh, bands at 4 k-points): 15 s on 4 vCPUs (AMD EPYC).", "Our DFT code, r²SCAN DFPT Γ-point phonons, permittivity and Born charges with their ground state (8 atoms, 128 k-points, 432-point k-mesh for the density and further k-points of its own for the field's response): 83 s on 16 vCPUs (AMD EPYC).", "Our DFT code, r²SCAN DFPT Γ-point phonons with their ground state (8 atoms, 432 k-points): 75 s on 16 vCPUs (AMD EPYC).", "pydefect, finite-size charge corrections, 16 runs: 2 to 3 s each on 4 vCPUs, summing to 37 s.", "Its runs, timed or not, include those on the perfect crystal, and any on an element, but not those behind its hull of competing phases."]}}